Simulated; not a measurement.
{"material": "amorphous In₅₉Sn₃₁Al₁₀ oxide", "family": "amorphous oxide semiconductors", "design": {"base": "In", "second": "Sn", "second_percent": 31, "third": "Al", "third_percent": 10, "fourth": null, "fourth_percent": 0}, "nominal_atomic_percent": {"Al": 3.77, "In": 22.22, "O": 62.34, "Sn": 11.68}, "method": "The learned potential PET-MAD-S 1.6 cooled 6 melts of about 100 atoms (starting temperature 3400 to 4000 K) at 78 to 250 K/ps, with its pressure corrected to DFT's, to 45% of their starting temperature, and then to 300 K in a few ps. r²SCAN+rVV10 then relaxed each glass's atoms and volume at 0 K. Springs kept the hot anions from pairing. So fast a quench leaves more disorder than a real glass has, and the composition may really crystallise or unmix. VASP then calculated the cells in r²SCAN+rVV10 at one k-point, without spin. A cell counts as relaxed if no force is over 0.15 eV/Å. A learned potential proposes how the ions follow a strain or a field, and directions in which it slides are pinned. That can leave one cell's modulus a fifth too high. The moduli are Voigt's averages, an upper bound. Neighbours are counted within 1.32 times the cation's usual distance to its three nearest anions, and their means are over the cations. The mean bond length averages each kind of bond's median. The formation energy is from the elements' crystals and molecules, whose runs had their own cutoff and k-meshes, with no correction. The electrons' responses are plain r²SCAN's. ε∞ is from our DFT code, by perturbation theory on a 3×3×3 mesh, with the cells as VASP had relaxed them. The ions' part of κ is VASP's, with Born charges from a finite field at one k-point. The spectrum is VASP's, of independent electrons on a 3×3×3 mesh, with the empty bands raised by HSE06's shift. Tauc's line is fitted where α is 30,000 to 200,000 per cm, and no gap is given where it ends well below the cells' lowest transitions. The index is at 633 nm, from our DFT code's ε∞, with that spectrum's dispersion.", "check_against_measurements": {"summary": "Against measurements on dense films and bulk glasses of oxides and oxynitrides, this method's mean error, and its root-mean-square error in a change, were: density 1% low and 5% (45 cases); Young's modulus 18% low and 21% (29 cases); index 1% high and 3% (34 cases); dielectric constant κ 3% low and 37% (76 cases); Tauc gap 13% low and 23% (31 cases, and 1 with no value). Over amorphous materials of all sorts, they were 1% high and 2% for 50 bond lengths, and 1% high and 13% for 53 coordination numbers. No formation energy or thermal conductivity was compared. Those cases had ε∞ from VASP's finite field at one k-point, so the index and κ with our DFT code's ε∞ haven't been compared with measurements.", "properties": {"density": {"bar": "met", "least_change_taken_as_resolved": "12%"}, "Young's modulus": {"bar": "missed, with an error in a change of 21% (23% among films), against a bar of 11% and 64% for predicting no change", "least_change_taken_as_resolved": "26%"}, "refractive index": {"bar": "missed, with an error in a change of 4.1% among films, against a bar of 3.5% and 19% for predicting no change", "least_change_taken_as_resolved": "7%"}, "dielectric constant κ": {"bar": "missed, with an error in a change of 37% (45% among films), against a bar of 15% and 90% for predicting no change", "least_change_taken_as_resolved": "57%"}, "mean bond length": {"bar": "missed, with an error in a change of 2.7% among films, against a bar of 2% and 22% for predicting no change", "least_change_taken_as_resolved": "4%"}, "mean coordination number": {"bar": "missed, with an error in a change of 13% (15% among films), against a bar of 10% and 69% for predicting no change", "least_change_taken_as_resolved": "17%"}}}, "density_g_per_cm3": {"mean": 6.428, "standard_error": 0.023, "cells": 6}, "youngs_modulus_gpa": {"mean": 112.849, "standard_error": 6.079, "cells": 5}, "refractive_index": {"mean": 2.117, "standard_error": 0.008, "cells": 4}, "static_dielectric_constant": {"mean": 15.515, "standard_error": 0.698, "cells": 4}, "mean_coordination": {"mean": 5.562, "standard_error": 0.01, "cells": 6}, "mean_bond_length_angstrom": {"mean": 2.098, "standard_error": 0.001, "cells": 6}, "formation_energy_ev_per_atom": {"mean": -1.903, "standard_error": 0.01, "cells": 6}, "reuss_lower_bound_on_youngs_modulus_gpa": 101.464, "neighbours": {"Al": {"O": {"number": 4.478, "median_distance_angstrom": 1.792}}, "In": {"O": {"number": 5.699, "median_distance_angstrom": 2.161}}, "O": {"Al": {"number": 0.275, "median_distance_angstrom": 1.792}, "In": {"number": 2.027, "median_distance_angstrom": 2.161}, "Sn": {"number": 1.059, "median_distance_angstrom": 2.056}}, "Sn": {"O": {"number": 5.657, "median_distance_angstrom": 2.056}}}, "notes_on_the_results": {"remarks": ["2 of the 6 melts showed Bragg peaks at first, and ended amorphous only when cooled again, faster.", "Cell 3 gave no elastic constants. They came out unstable, which this method's noise can cause.", "HSE06's highest filled and lowest empty levels at Γ, which may be a defect's, lie 2.13, 2.14, 2.03, 2.39 eV apart in the cells. It puts the six levels on each side of the gap 1.08 eV further apart, on average, than r²SCAN does.", "No Tauc gap is given, since the fitted line ends below the cells' lowest transitions.", "The cells' own indices are 2.120, 2.109, 2.137, 2.101, and those cells' mean density is 6.431 g/cm³."]}, "run_times": ["r²SCAN response to a field in our DFT code, 4 runs (98 to 101 atoms): 29 to 31 s each on one H100."]}